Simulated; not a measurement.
{"series": "Capture at the levels of Mo_i in α-Al₂O₃", "what_changes": "the charge", "about": "These values are gathered from the members' own records, and the series may have further members that aren't given here. A pair of members is compared in the methods that have both. The methods disagree on it if two put it in opposite orders, each by more than any stated margin, and it's otherwise too close to tell if one is within that margin. Signs are counted likewise. A percentage is null where the mean size is within the margin. Agreement between methods doesn't show that they're right.", "quantities": [{"quantity": "the level above the valence band, in eV", "methods_and_checks": ["DFT, in supercells of 120 to 224 sites, with the screened hybrid HSE06, r²SCAN with 1/ε∞ of exact exchange (DD-r²SCAN), the middle-range hybrid HISS and plain r²SCAN. Each has its own band edges and its own curves, along the line between the two charges' minima. A small v is a vacancy. HSE06's levels passed their lab check, missing 55 measured ones, mostly in Si, Ge and GaN, by 0.13 eV on average (10% of the gap), while HISS's and r²SCAN's failed it. HSE06's differences within a host missed by 0.14 eV, nearly their own mean size, its only three in oxides were about 0.4 eV too shallow, and no gate oxide or silicon nitride was checked."], "members": [{"member": "(+5/+4)", "note": "Its own record has further notes. It's outside the gap in r²SCAN. The search for starts, in HSE06 or r²SCAN, met a state well under its own lowest Mo_i(+5), at this charge or another, in which the host had rearranged further or another defect had formed. That state wasn't taken as a start. The search for starts, in HSE06 or r²SCAN, met a state well under its own lowest Mo_i(+4), at this charge or another, in which the host had rearranged further or another defect had formed. That state wasn't taken as a start.", "HSE06": 0.51, "DD-r²SCAN": 1.26, "HISS": 0.85, "r²SCAN": -0.1}, {"member": "(+4/+3)", "note": "Its own record has further notes. The search for starts, in HSE06 or r²SCAN, met a state well under its own lowest Mo_i(+4), at this charge or another, in which the host had rearranged further or another defect had formed. That state wasn't taken as a start. The search for starts, in HSE06 or r²SCAN, met a state well under its own lowest Mo_i(+3), at this charge or another, in which the host had rearranged further or another defect had formed. That state wasn't taken as a start.", "HSE06": 1.45, "DD-r²SCAN": 2.26, "HISS": 1.92, "r²SCAN": 0.74}, {"member": "(+3/+2)", "note": "Its own record has further notes. The search for starts, in HSE06 or r²SCAN, met a state well under its own lowest Mo_i(+3), at this charge or another, in which the host had rearranged further or another defect had formed. That state wasn't taken as a start.", "HSE06": 2.9, "DD-r²SCAN": 4.03, "HISS": 3.58, "r²SCAN": 2.15}, {"member": "(+2/+1)", "HSE06": 5.09, "DD-r²SCAN": 6.33, "HISS": 5.85, "r²SCAN": 4.38}, {"member": "(+1/0)", "HSE06": 6.0, "DD-r²SCAN": 7.26, "HISS": 6.84, "r²SCAN": 5.23}, {"member": "(-1/-2)", "note": "-1 is never the stable charge.", "HSE06": 6.71, "DD-r²SCAN": 7.95, "HISS": 7.52, "r²SCAN": 5.98}], "agreement": {"margin": 0.03, "all methods": {"on_each_member's_sign": {"agree": 5}, "on_each_pair's_order": {"agree": 15, "disagree": 0}}, "DD-r²SCAN against HSE06": {"on_each_member's_sign": {"agree": 6, "disagree": 0}, "on_each_pair's_order": {"agree": 15, "disagree": 0}, "mean_difference": 1.07, "mean_absolute_difference_as_percent_of_the_mean_size": 28.4, "mean_absolute_difference_in_changes_between_members_as_percent_of_their_mean_size": 8.4}, "HISS against HSE06": {"on_each_member's_sign": {"agree": 6, "disagree": 0}, "on_each_pair's_order": {"agree": 15, "disagree": 0}, "mean_difference": 0.65, "mean_absolute_difference_as_percent_of_the_mean_size": 17.2, "mean_absolute_difference_in_changes_between_members_as_percent_of_their_mean_size": 7.7}, "r²SCAN against HSE06": {"on_each_member's_sign": {"agree": 5}, "on_each_pair's_order": {"agree": 15, "disagree": 0}, "mean_difference": -0.713, "mean_absolute_difference_as_percent_of_the_mean_size": 18.9}}}, {"quantity": "the mean of the two charges' relaxation energies, in eV", "methods_and_checks": ["DFT, in supercells of 120 to 224 sites, with the screened hybrid HSE06, r²SCAN with 1/ε∞ of exact exchange (DD-r²SCAN), the middle-range hybrid HISS and plain r²SCAN. Each has its own band edges and its own curves, along the line between the two charges' minima. A small v is a vacancy. These missed their lab check: 20 in HSE06, mostly in GaN, were too large by 0.17 eV on average (53% of their mean), as an offset and not a factor, though changes within a host were good to 28%."], "members": [{"member": "(+5/+4)", "note": "Its own record has further notes.", "HSE06": 1.08, "DD-r²SCAN": 1.16, "HISS": 1.17, "r²SCAN": 0.99}, {"member": "(+4/+3)", "note": "Its own record has further notes.", "HSE06": 1.14, "DD-r²SCAN": 1.22, "HISS": 1.22, "r²SCAN": 1.08}, {"member": "(+3/+2)", "note": "Its own record has further notes.", "HSE06": 1.37, "DD-r²SCAN": 1.46, "HISS": 1.45}, {"member": "(+2/+1)", "HSE06": 1.12, "DD-r²SCAN": 1.17, "HISS": 1.17, "r²SCAN": 1.1}, {"member": "(+1/0)", "HSE06": 1.11, "DD-r²SCAN": 1.16, "HISS": 1.16, "r²SCAN": 1.09}, {"member": "(-1/-2)", "note": "-1 is never the stable charge.", "HSE06": 1.07, "DD-r²SCAN": 1.12, "HISS": 1.12, "r²SCAN": 1.07}]}, {"quantity": "the classical barrier to capturing an electron, in eV, where the level is in the gap and the curves give one under 2.5", "methods_and_checks": ["DFT, in supercells of 120 to 224 sites, with the screened hybrid HSE06, r²SCAN with 1/ε∞ of exact exchange (DD-r²SCAN), the middle-range hybrid HISS and plain r²SCAN. Each has its own band edges and its own curves, along the line between the two charges' minima. A small v is a vacancy. These missed their lab check: half of 16 in HSE06 were 0.12 to 2.3 eV where the measured activation energy is under 0.09, so a high one doesn't show that the real capture is slow."], "members": [{"member": "(+5/+4)", "note": "Its own record has further notes. HSE06's is over 2.5."}, {"member": "(+4/+3)", "note": "Its own record has further notes. HSE06's is over 2.5."}, {"member": "(+3/+2)", "note": "Its own record has further notes. HSE06's is over 2.5."}, {"member": "(+2/+1)", "note": "HSE06's, DD-r²SCAN's, HISS's and r²SCAN's rest on an extended curve."}, {"member": "(+1/0)"}, {"member": "(-1/-2)", "note": "-1 is never the stable charge.", "HSE06": 0.03, "r²SCAN": 0.0}]}, {"quantity": "the classical barrier to capturing a hole, in eV, where the level is in the gap and the curves give one under 2.5", "methods_and_checks": ["DFT, in supercells of 120 to 224 sites, with the screened hybrid HSE06, r²SCAN with 1/ε∞ of exact exchange (DD-r²SCAN), the middle-range hybrid HISS and plain r²SCAN. Each has its own band edges and its own curves, along the line between the two charges' minima. A small v is a vacancy. These missed their lab check: half of 16 in HSE06 were 0.12 to 2.3 eV where the measured activation energy is under 0.09, so a high one doesn't show that the real capture is slow."], "members": [{"member": "(+5/+4)", "note": "Its own record has further notes.", "HSE06": 0.07, "DD-r²SCAN": 0.0, "HISS": 0.02}, {"member": "(+4/+3)", "note": "Its own record has further notes. HSE06's, DD-r²SCAN's and HISS's rest on an extended curve.", "HSE06": 0.03, "r²SCAN": 0.03}, {"member": "(+3/+2)", "note": "Its own record has further notes."}, {"member": "(+2/+1)", "note": "HSE06's is over 2.5."}, {"member": "(+1/0)", "note": "HSE06's is over 2.5."}, {"member": "(-1/-2)", "note": "-1 is never the stable charge. HSE06's is over 2.5."}]}]}